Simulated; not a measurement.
{"formula": "Bi2AsS2", "space_group": "C2/m", "property": "point defect", "of": {"defect": "Se on S's site", "site": ["S", "4i", 0.4737, 0, 0.7634]}, "method": {"name": "r²SCAN+rVV10 supercell at one k-point, searched from several starting structures in PBEsol, corrected for its size, and set against HSE06's band edges", "program": "VASP 6.6.1, with our DFT code for the band edges and the permittivity, and pydefect 0.10.1 for the correction", "known_error": "This sort of defect wasn't checked systematically, but donors' levels deeper than 0.1 eV were 0.4 eV from measured ones on average, and anion vacancies' 0.6 eV; formation energies were 0.5 eV off for Schottky and Frenkel pairs, nearly all in halides, and a like calculation of neutral oxygen vacancies was 0.8 eV off."}, "notes": ["Charges from +2 to −2 were calculated, in a supercell of 50 atoms whose images lie 10.8 Å apart. There, at one mean-value k-point, away from Γ, VASP relaxed 16 defect structures with PBEsol, and then, with r²SCAN+rVV10, the best at each charge that the defect held. A relaxation stops, often at its first step in the second functional, once it is predicted to gain under 4 meV more in the first or 8 meV in the second, and that gain is counted. One that runs out of steps may have up to 50 meV left. The size correction (after Kumagai and Oba) uses a static permittivity of 17 to 65 by axis, from our DFT code's perturbation theory with r²SCAN. That functional gives this crystal a direct gap of only 0.53 eV, so the permittivity is a rough one, from a coarse k-mesh that avoids the points of high symmetry. Of two sites it is on the one that is lowest at a charge of 0, by 0.01 eV in PBEsol. Its other charges were started only there, and on another site its levels may differ.", "An electron that might trap itself beside it wasn't sought. Only the nearest neighbours are listed, so longer bonds may be left out.", "The remaining notes are on the crystal's structure and ground state.", "Without spin–orbit coupling, the gap in r²SCAN+rVV10 of a compound of Pb, Bi or Po can be far wider than the real one, as it is in PbTe and Bi₂Te₃.", "With spin–orbit coupling a gap in r²SCAN+rVV10 is usually too narrow, so it needn't be nearer the real one than the gap without."], "values": {"host_band_gap_eV": 0.68, "stable_charges": [0], "transition_levels": [], "formation_energy_with_fermi_level_at_valence_band_top_eV": {"0": 0.03}, "formation_energy_with_fermi_level_in_mid_gap_eV": 0.03, "growth_for_these_energies": {"favours_the_defect": "most", "chemical_potentials_from_elements_at_0_K_eV": {"Se": -0.67, "S": -0.69}, "in_equilibrium_with": ["the phases into which the crystal would decompose, in its place", "solid Bi₂S₃ from the Materials Project", "solid Bi₂Se₂S (structure by analogy)"]}}, "structure": {"cell": {"a": 10.841, "b": 4.057, "c": 12.699, "beta": 112.94}, "sites": [["Bi", "4i", 0.087, 0, 0.3975], ["Bi", "4i", 0.2736, 0, 0.8331], ["As", "4i", 0.1152, 0, 0.0088], ["S", "4i", 0.3317, 0, 0.4211], ["S", "4i", 0.4737, 0, 0.7634]], "relaxed_in": "r²SCAN+rVV10", "starting_structure": "a calculated one, made by putting other elements into a structure from the Materials Project or the Crystallography Open Database and relaxing it with the learned potential PET-OMat"}, "ground_state": {"method": "r²SCAN+rVV10", "program": "our DFT code", "energy_above_hull_meV_per_atom": 15, "magnetic_order": "none"}, "notes_on_the_results": {"notes": ["Aligned by the mean electrostatic potential, HSE06's valence-band top lies 0.13 eV below r²SCAN+rVV10's, and its conduction-band bottom 0.12 eV above r²SCAN+rVV10's, whose gap is 0.42 eV with the supercell's settings. Spin–orbit coupling is left out, and may narrow that gap by up to about 1 eV. Unless it is said below, a deep level stays put while those edges move, so its depth changes by that edge's shift.", "The defect is neutral at every Fermi level, with no level in the gap.", "At a charge of 0, it has 3 Bi at 2.77 to 2.88 Å, where S had 3 Bi at 2.64 to 2.77 Å.", "These energies put the crystal 15 meV per atom above its competing phases of other formulas, which is within the functional's error, so it is taken as level with them, which narrows the chemical potentials' range or fixes them."]}, "run_times": {"this_property": ["Our DFT code, r²SCAN single point, 2 runs (10 atoms): 8 s (36 k-points) and 12 s (180 k-points) on 4 vCPUs (Intel Xeon).", "Our DFT code, r²SCAN single point with band energies, 3 runs (10 atoms): from 14 s (100 k-points, bands at 4 k-points) to 22 s (108 k-points, bands at 39 k-points) on 4 vCPUs, summing to 58 s.", "Our DFT code, HSE06 single point with band energies (10 atoms, 100 k-points, bands at 5 k-points): 4.3 min on 16 vCPUs (AMD EPYC).", "Our DFT code, r²SCAN DFPT permittivity and Born charges with their ground state (10 atoms, 40 k-points): 2.0 min on 16 vCPUs (AMD EPYC).", "Our DFT code, r²SCAN DFPT Γ-point phonons with their ground state (10 atoms, 40 k-points): 7.0 min on 16 vCPUs (AMD EPYC).", "pydefect, finite-size charge corrections, 12 runs: 1 to 3 s each on 4 vCPUs (AMD EPYC), summing to 25 s.", "Its runs, timed or not, include those on the perfect crystal, and any on an element, but not those behind its hull of competing phases."]}}